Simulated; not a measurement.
{"formula": "C8H5N4NaO4", "space_group": "P-1", "property": "spin–orbit splittings at the band edges", "method": {"name": "r²SCAN with spin–orbit coupling", "program": "dft", "known_error": "In our tests on 11 semiconductors with no atom heavier than tellurium, r²SCAN's split-off energies were typically 5% under the measured ones (in Carrier and Wei, arXiv:cond-mat/0403409), while its gaps are usually too narrow, and its spin splittings have had only one test against measurement (Sakano et al., arXiv:1205.3005)."}, "notes": ["The bands, and so the gap, were made self-consistent with spin–orbit coupling, with no atom moved.", "The crystal has an inversion, which with time reversal keeps every level twofold, so no band's spins are split.", "Coordinates of k are in the reciprocal axes of the conventional cell.", "The remaining notes are on the crystal's structure and ground state.", "The gap in r²SCAN+rVV10 is typically 20 to 30% too narrow, by our tests."], "values": {"r²SCAN_gap_without_the_coupling_eV": 1.79, "r²SCAN_gap_with_the_coupling_eV": 1.79, "valence_top_at": "zone-boundary point k = (0, 0.5, 0)", "conduction_bottom_at": "zone-boundary point k = (0, 0.5, −0.5)", "valence_spin_splitting_meV": 0, "valence_spin_splitting_coefficient_α_eV_Å": 0, "conduction_spin_splitting_meV": 0, "conduction_spin_splitting_coefficient_α_eV_Å": 0}, "structure": {"cell": {"a": 3.554, "b": 10.099, "c": 14.516, "alpha": 108.26, "beta": 96.14, "gamma": 91.29}, "sites": [["Na", "1a", 0, 0, 0], ["Na", "1b", 0, 0, 0.5], ["C", "2i", 0.0439, 0.4638, 0.2263], ["C", "2i", 0.0668, 0.727, 0.2834], ["C", "2i", 0.1079, 0.5776, 0.7021], ["C", "2i", 0.1357, 0.3588, 0.1329], ["C", "2i", 0.1321, 0.5958, 0.2196], ["C", "2i", 0.1934, 0.7192, 0.713], ["C", "2i", 0.2023, 0.4787, 0.6161], ["C", "2i", 0.2844, 0.5776, 0.1283], ["O", "2i", 0.0823, 0.2328, 0.1076], ["O", "2i", 0.394, 0.6663, 0.0935], ["O", "2i", 0.4705, 0.0512, 0.9034], ["O", "2i", 0.4877, 0.1198, 0.4544], ["N", "2i", 0.0025, 0.8354, 0.3346], ["N", "2i", 0.2862, 0.4345, 0.0806], ["N", "2i", 0.2801, 0.8332, 0.7192], ["N", "2i", 0.2882, 0.3974, 0.5468], ["H", "2i", 0.385, 0.3914, 0.014], ["H", "2i", 0.4207, -0.0166, 0.8382], ["H", "2i", 0.487, 0.8602, 0.1078], ["H", "2i", 0.4997, 0.1049, 0.3856], ["H", "2i", 0.5463, 0.7808, 0.5182]], "relaxed_in": "r²SCAN+rVV10", "starting_structure": "a measured one from the Crystallography Open Database"}, "ground_state": {"method": "r²SCAN+rVV10", "program": "dft", "energy_above_hull_meV_per_atom": 246, "magnetic_order": "none"}, "notes_on_the_results": {"notes": ["Without the coupling, neither edge is a threefold level that lies clear of the other bands, so no split-off energy is given.", "The remaining notes are on the crystal's structure and ground state.", "Its volume ends 6% smaller than in the measured structure from which it began. The calculation leaves out thermal and zero-point expansion."]}, "run_times": {"this_property": ["r²SCAN single point, 2 runs (44 atoms): 10 s (24 k-points) and 17 s (108 k-points) on 16 vCPUs (AMD EPYC).", "r²SCAN single point with band energies, 2 runs (44 atoms, 24 k-points): 22 s (bands at 92 k-points) and 31 s (bands at 68 k-points) on 16 vCPUs (AMD EPYC).", "r²SCAN+SOC single point with band energies (44 atoms, 24 k-points, with a search for the band edges over many further k-points): 33 s on 16 vCPUs (AMD EPYC).", "Together these used 30 vCPU-minutes."]}}